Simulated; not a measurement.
{"formula": "RhZrTe2", "space_group": "P2_1/c", "property": "plasma frequency and Fermi velocity", "method": {"name": "r²SCAN+rVV10", "program": "The DFT code and BoltzTraP2 26.3.1", "known_error": "In our tests on 28 metals, its plasma frequencies missed the measured ones by 13% in the median and were mostly too high, most of all in the magnets Fe and FeSn, at 1.7 and 2.6 times the measured."}, "notes": ["BoltzTraP2 interpolated the bands from 1045 irreducible k-points. The sums over the Fermi surface are at 300 K, without spin–orbit coupling. The plasma frequency is Drude's, unscreened. All electrons are taken to have one mean free path λ, which isn't calculated. Correlations that make electrons heavier are left out."], "structure": {"cell": {"a": 8.284, "b": 6.696, "c": 8.349, "beta": 118.35}, "sites": [["Rh", "4e", 0.1172, 0.1564, 0.0676], ["Zr", "4e", 0.0194, 0.5275, 0.8105], ["Te", "4e", 0.232, 0.7405, 0.656], ["Te", "4e", 0.3293, 0.2404, 0.9175]], "relaxed_in": "r²SCAN+rVV10", "starting_structure": "a calculated one from the Alexandria database"}, "values": {"plasma_frequency_eV": 1.73, "rms_fermi_velocity_1e5_m_per_s": 2.07, "resistivity_times_mean_free_path_1e-16_ohm_m2": 36.3, "lowest_plasma_frequency_eV": 1.29, "highest_plasma_frequency_eV": 1.97, "resistivity_times_mean_free_path_along_best_axis_1e-16_ohm_m2": 28.8, "resistivity_times_mean_free_path_along_worst_axis_1e-16_ohm_m2": 58.6}, "ground_state": {"method": "r²SCAN+rVV10", "program": "dft", "energy_above_hull_meV_per_atom": 70, "magnetic_order": "none"}, "notes_on_the_results": {"notes": ["The plasma frequency is 1.97 eV along b, 1.86 at 3° from [101] and 1.29 at 4° from [10−1], with a root mean square of 1.73. On their own k-mesh, these sums have 0.69 states per eV and atom at the Fermi level.", "The resistivity times λ is 28.8 × 10⁻¹⁶ Ω m² along b, 32.5 at 2° from [101] and 58.6 at 2° from [10−1], with a harmonic mean of 36.3."]}, "run_times": {"this_property": ["r²SCAN+rVV10 single point with band energies, 8 runs (16 atoms, 120 k-points): from 15 s (bands at 65 k-points) to 2.1 min (bands at 436 k-points) on 16 vCPUs, summing to 9.4 min.", "BoltzTraP2, band interpolation and Boltzmann transport, 4 runs (16 atoms, 7 bands): from 2 s (65 irreducible k-points) to 5 s (1,045 irreducible k-points) on 4 vCPUs (Intel Xeon), summing to 13 s.", "Together these used 2.5 vCPU-hours."]}}